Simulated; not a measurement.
{"formula": "BaGeTeO6", "space_group": "P-31c", "property": "electric field gradients and quadrupole couplings", "method": {"name": "r²SCAN", "program": "dft", "known_error": "In our tests on 74 crystals, 83 quadrupole couplings of various elements lay typically 10% from the measured ones, and within 25% four times in five, though small ones can be far off."}, "notes": ["The gradients are for atoms at rest. Vzz is the tensor's principal value of largest size. A coupling is the size of eQVzz/h, for the isotope's tabulated quadrupole moment Q (Stone, IAEA, INDC(NDS)-0833, 2021).", "Spin–orbit coupling is left out, which can move the gradients at and beside Te. In our tests it moved some heavy elements' by next to nothing, and Bi's in Bi₂Se₃ by over half.", "The remaining notes are on the crystal's structure and ground state.", "The gap in r²SCAN is typically 20 to 30% too narrow, by our tests."], "values": {"sites": {"Ba": {"Vzz_1e21_V_per_m2": -15.2, "asymmetry": 0.0, "isotope": "137Ba", "quadrupole_coupling_size_MHz": 86.8, "highest_NQR_line_MHz": 43.4}, "Ge": {"Vzz_1e21_V_per_m2": 0.84, "asymmetry": 0.0, "isotope": "73Ge", "quadrupole_coupling_size_MHz": 3.98, "highest_NQR_line_MHz": 0.663}, "Te": {"Vzz_1e21_V_per_m2": 2.4, "asymmetry": 0.0}, "O": {"Vzz_1e21_V_per_m2": 10.1, "asymmetry": 0.79, "Vzz_axis": "at 57° to its shortest bond (to Ge)", "isotope": "17O", "quadrupole_coupling_size_MHz": 6.27, "highest_NQR_line_MHz": 1.72}}}, "structure": {"cell": {"a": 5.11, "c": 11.698}, "sites": [["Ba", "2b", 0, 0, 0], ["Ge", "2c", "1/3", "2/3", 0.25], ["Te", "2d", "2/3", "1/3", 0.25], ["O", "12i", 0.0039, 0.3886, 0.1572]], "relaxed_in": "r²SCAN", "starting_structure": "a calculated one from the Alexandria database"}, "ground_state": {"method": "r²SCAN", "program": "dft", "energy_above_hull_meV_per_atom": 0, "magnetic_order": "none"}, "notes_on_the_results": {"notes": ["By Löwdin's projections, O's p orbital along the axis of Vzz holds 1.50 electrons, and the two across it 1.77 each on average. These counts move charge from anions to cations, so they compare only between sites with like neighbours, and to about 0.03 electron. In our tests such counts followed large changes of a gradient, but not always those of about 10%."]}, "run_times": {"this_property": ["r²SCAN single point with electric field gradients (18 atoms, 256 k-points): 14 s on 4 vCPUs (AMD EPYC).", "r²SCAN single point (18 atoms, 256 k-points): 25 s on 4 vCPUs (AMD EPYC).", "Together these used 2.6 vCPU-minutes."]}}